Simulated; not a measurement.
{"formula": "Bi3AsO7", "space_group": "C222_1", "property": "refractive index and optical absorption", "method": {"name": "r²SCAN by independent particles, moved to HSE06's gap, without excitons, local fields, phonons or spin–orbit coupling", "program": "dft", "known_error": "In our tests on 54 crystals with direct gaps over 1.2 eV, it missed the refractive index measured below the gap by 3% on average, while Abbe numbers were about a quarter too high, and absorption near the edge was often only half the measured."}, "notes": ["If p, d or f levels of Bi form a band edge, spin–orbit coupling mixes them, which can brighten a weak or forbidden transition, though not one that parity forbids, and can shrink the spread between polarisations.", "The onsets share the error of HSE06's gap. In our tests on 56 compounds of Tl, Pb or Bi, HSE06 without spin–orbit coupling missed the measured gap by 0.5 eV on average, and was usually too wide.", "Coordinates of k are in the reciprocal axes of the conventional cell.", "The remaining notes are on the crystal's structure and ground state.", "With spin–orbit coupling a gap in r²SCAN is usually too narrow, so it needn't be nearer the real one than the gap without."], "caution": "Some of these results are doubtful; see the notes after them.", "structure": {"cell": {"a": 7.668, "b": 10.737, "c": 7.44}, "sites": [["Bi", "4a", 0.0446, 0, 0], ["Bi", "8c", 0.2356, 0.264, 0.76], ["As", "4a", 0.5025, 0, 0], ["O", "4b", 0, 0.1322, 0.25], ["O", "4b", 0, 0.5514, 0.25], ["O", "4b", 0, 0.8634, 0.25], ["O", "8c", 0.1596, 0.3779, 0.0361], ["O", "8c", 0.1859, 0.387, 0.4686]], "relaxed_in": "r²SCAN", "starting_structure": "a calculated one from the Alexandria database"}, "values": {"refractive_index_at_long_wavelengths": 2.4, "electronic_permittivity": 5.77, "refractive_index_at_589_nm": 2.51, "refractive_index_at_589_nm_by_polarisation": {"along a": 2.48, "along b": 2.53, "along c": 2.52}, "birefringence_at_long_wavelengths": 0.044, "birefringence_at_589_nm": 0.049, "abbe_number": 16, "onset_of_direct_absorption_at_1_per_μm_eV": 3.34, "onset_above_band_gap_eV": 0.41, "onset_of_direct_absorption_at_10_per_μm_eV": 3.72, "direct_absorption_at_589_nm_per_μm": 0, "efficiency_of_an_ideal_solar_cell_0.5_μm_thick_by_direct_absorption_percent": 1.9}, "ground_state": {"method": "r²SCAN", "program": "dft", "energy_above_hull_meV_per_atom": 121, "magnetic_order": "none"}, "notes_on_the_results": {"notes": ["Every transition is moved up by 0.71 eV, which makes the least direct gap 3.23 eV, as in HSE06. The band gap in HSE06 is 2.93 eV, and without phonons nothing is absorbed between the two.", "The transition across r²SCAN's least direct gap, at a point near k = (0, 0, 0.42), is weak: its Kane energy 2|p|²/m is 0.07 eV, as a mean over polarisations (0.15 along a, 0.03 along b and 0.04 along c). That is summed over the 2 transitions within about 0.03 eV of the lowest. The first transition at that point whose mean Kane energy is 1 eV or more lies 1.03 eV higher.", "Some polarisation reaches 1 per μm at 3.28 eV, and at 3.39 eV all of them do, a spread of 0.11 eV. By axis, it is first reached at 3.28 eV along a, 3.39 eV along b and 3.38 eV along c.", "Up to 10 eV, the mean ε₂, smoothed by 0.1 eV, has peaks of 8.1 at 5.5 eV, 7.4 at 6.3 eV and 7.4 at 7.1 eV.", "Sunlight (AM1.5G) offers 2.3 mA/cm² above the band gap of 2.93 eV, of which a film 500 nm thick on a mirror, with no reflection at its front, absorbs 0.8 by direct transitions. With only the radiative loss of a perfect absorber with that gap, a film's efficiency would be 1.9%.", "Spin–orbit coupling, which is left out, narrows the least direct gap by 0.46 eV, and may move the onsets by as much. A solar cell's efficiency could be far from this one.", "The remaining notes are on the crystal's structure and ground state.", "Another structure of this formula, one built by analogy with a form of Bi₃SbO₇, in space group P-1, lies 58 meV per atom below the crystal.", "Without spin–orbit coupling, a wide gap in r²SCAN of an oxide of Bi is typically within about 10% of the measured edge of absorption."]}, "run_times": {"this_property": ["HSE06 single point with band energies (22 atoms, 45 k-points, bands at 8 k-points): 59 s on 16 vCPUs (Intel Xeon).", "r²SCAN single point with independent-particle optics (22 atoms, 60 k-points, 30-point k-mesh for the optics, 168 bands, k·p interpolation between the k-points): 1.8 min on 4 vCPUs (Intel Xeon).", "r²SCAN single point with independent-particle optics (22 atoms, 60 k-points, 1 k-point for the optics, 35 empty bands): 45 s on 4 vCPUs (Intel Xeon).", "Together these used 26 vCPU-minutes."]}}